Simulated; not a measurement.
{"formula": "CrRu", "space_group": "Cmmm", "property": "electric field gradients and quadrupole couplings", "method": {"name": "r²SCAN", "program": "dft", "known_error": "In our tests on 74 crystals, none a known magnet or with a U, 83 quadrupole couplings lay typically 10% from the measured ones, but small ones can be far off, and in four salts with nearly degenerate d orbitals Fe's Mössbauer splittings were mostly 1.6 to 3 times too large."}, "notes": ["The gradients are for atoms at rest. Vzz is the tensor's principal value of largest size. A coupling is the size of eQVzz/h, for the isotope's tabulated quadrupole moment Q (Stone, IAEA, INDC(NDS)-0833, 2021).", "The remaining notes are on the crystal's structure and ground state.", "r²SCAN puts the magnetic metals Cr, Fe and Co too low in energy beside many of their compounds, so one that has been made can seem unstable, most of all where that element is among its competing phases.", "r²SCAN can give a metal moments that are too large, or that the real one lacks, and can choose the wrong order."], "caution": "Some of these results are doubtful; see the notes after them.", "structure": {"cell": {"a": 5.843, "b": 6.358, "c": 2.799}, "sites": [["Cr", "4g", 0.2073, 0, 0], ["Ru", "4j", 0, 0.2859, 0.5]], "relaxed_in": "r²SCAN", "starting_structure": "a calculated one from the Alexandria database"}, "values": {"sites": {"Cr": {"Vzz_1e21_V_per_m2": -2.78, "asymmetry": 0.24, "Vzz_axis": "along a (towards a neighbouring Cr)", "isotope": "53Cr", "quadrupole_coupling_size_MHz": 10.1, "highest_NQR_line_MHz": 5.08}, "Ru": {"Vzz_1e21_V_per_m2": 2.15, "asymmetry": 0.23, "isotope": "101Ru", "quadrupole_coupling_size_MHz": 23.9, "highest_NQR_line_MHz": 7.1}}}, "ground_state": {"method": "r²SCAN", "program": "dft", "energy_above_hull_meV_per_atom": 136, "magnetic_order": "antiferromagnetic"}, "notes_on_the_results": {"notes": ["By Löwdin's projections, Cr's d orbitals hold 5.04 electrons, and dxy + dx²−y² − (dxz + dyz)/2 − dz² is −0.16, with z along the axis of Vzz. These counts move charge from anions to cations, so they compare only between sites with like neighbours, and to about 0.03 electron. A positive imbalance makes Vzz more positive, but uneven p orbitals, which aren't counted, often outweigh it.", "At Ru, a coarser mesh of k-points may change the gradient by up to a quarter, or by 0.04 × 10²¹ V/m² where it is small.", "The gradients are those of the magnetic state, whose order, uneven filling of the orbitals or slight distortion can give a site a gradient or an asymmetry that the structure's symmetry forbids. Where it makes a site's atoms differ, the largest is given. Vzz runs from +1.46 to +2.15 at Ru. An NQR line leaves out the hyperfine field of that order, which would split it.", "The remaining notes are on the crystal's structure and ground state.", "In its magnetic order, a distortion shifts atoms by up to 0.01 Å, which is averaged out in the structure that is given."]}, "run_times": {"this_property": ["r²SCAN single point with electric field gradients, 2 runs (16 atoms, spin-polarised): 54 s (432 k-points) and 1.7 min (972 k-points) on 16 vCPUs (AMD EPYC).", "r²SCAN single point (16 atoms, 1,152 k-points, spin-polarised): 2.9 min on 16 vCPUs (AMD EPYC).", "Together these used 87 vCPU-minutes."]}}